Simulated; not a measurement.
{"formula": "Cu3NbSe3S", "space_group": "R3m", "property": "lattice thermal conductivity", "of": {"temperature_K": 300}, "method": {"name": "the phonons' Boltzmann equation with three-phonon, four-phonon and isotope scattering, and wave-like tunnelling between branches, on forces from r²SCAN", "program": "The DFT code, phono3py 4.13 and FourPhonon 1.3, with our own scripts for the force constants", "known_error": "In our test of r²SCAN near 300 K on 44 crystals that are bonded in three dimensions, it lay typically 13% above single crystals' measured values and 50% above polycrystals', and one in ten was off by a factor of 2."}, "notes": ["Se and S are ordered here on sites with like surroundings, over which a real sample may mix them at random. The conductivity is the ordered model's. Scattering by disorder is left out, so the disordered alloy's may be several times lower, above all where it mixes unlike masses.", "The conductivity is a mean over directions, for the perfect lattice as it is at 0 K, whether or not that survives to this temperature.", "The force constants were fitted to the forces in 170 randomly displaced supercells, with Born charges found by perturbation theory with r²SCAN.", "The strongest bonds set the cubic forces' share, which says little of a loosely held atom.", "The carriers' medians are weighted by the heat that each mode carries, and that of the free path needn't be the product of the other two. These medians follow whichever modes still carry the heat, so more scattering can raise them.", "Branches are counted from the lowest at each wavevector.", "The phonons' mesh has 1,701 wavevectors, and a listed mode's share of the heat is that of all its equivalent wavevectors together. The modes nearest Γ also stand for the longer waves that the mesh misses, so their shares, and those of the lowest frequencies, depend on the mesh.", "Tunnelling between branches is in the conductivity, and is left out of the shares of the heat and of the medians.", "The grains' walls are taken to scatter every phonon.", "Wavevectors q are in the reciprocal axes of the conventional cell.", "The remaining notes are on the crystal's structure and ground state.", "r²SCAN puts Cu's and Ag's filled d levels too high, so such a compound's gap is typically 0.6 to 1.1 eV too narrow, and can close."], "values": {"conductivity_W_per_m_K": 5.1, "conductivity_by_axis_W_per_m_K": {"a": 5.1, "b": 5.1, "c": 5.0}, "isotopically_pure_conductivity_W_per_m_K": 5.2, "conductivity_in_100_nm_grains_W_per_m_K": 2.9, "frequency_below_which_heat_is_carried_in_100_nm_grains_cm-1": {"50%": 49, "90%": 74}, "percent_of_heat_by_the_lowest_three_branches_in_100_nm_grains": 86, "lattice_thermal_diffusivity_mm2_per_s": 2.9, "isochoric_heat_capacity_MJ_per_m3_K": 1.74, "heat_carriers": {"median_free_path_nm": 65, "median_speed_km_per_s": 1.9, "median_lifetime_ps": 30, "percent_of_heat_capacity_that_carries_half_the_heat": 1.2}, "frequency_below_which_heat_is_carried_cm-1": {"50%": 42, "90%": 68}, "percent_of_heat_by_frequency_cm-1": {"0 to 20": 12, "20 to 30": 22, "30 to 40": 13, "40 to 50": 18, "50 to 60": 14, "60 to 70": 13, "70 to 80": 5, "over 80": 4}, "percent_of_heat_by_branch": {"1": 26, "2": 28, "3": 37, "4": 5, "5": 2, "6": 1, "7 to 24": 1}, "modes_that_carry_the_most_heat": [{"branch": 3, "at": "q = (1/9, 0, 0)", "equivalent_wavevectors": 6, "frequency_cm-1": 21, "speed_km_per_s": 3.8, "lifetime_ps": 86, "percent_of_heat": 3.8}, {"branch": 3, "at": "q = (0, 1/9, 1/7)", "equivalent_wavevectors": 6, "frequency_cm-1": 26, "speed_km_per_s": 3.5, "lifetime_ps": 87, "percent_of_heat": 2.7}, {"branch": 1, "at": "q = (1/9, 0, 0)", "equivalent_wavevectors": 6, "frequency_cm-1": 12, "speed_km_per_s": 2.3, "lifetime_ps": 130, "percent_of_heat": 2.1}, {"branch": 2, "at": "q = (1/9, 0, 0)", "equivalent_wavevectors": 6, "frequency_cm-1": 13, "speed_km_per_s": 2.4, "lifetime_ps": 110, "percent_of_heat": 2.0}, {"branch": 3, "at": "q = (1/9, 0, 1/7)", "equivalent_wavevectors": 6, "frequency_cm-1": 29, "speed_km_per_s": 3.8, "lifetime_ps": 47, "percent_of_heat": 1.8}, {"branch": 3, "at": "q = (1/9, 1/9, 1/7)", "equivalent_wavevectors": 12, "frequency_cm-1": 39, "speed_km_per_s": 3.4, "lifetime_ps": 31, "percent_of_heat": 1.5}, {"branch": 2, "at": "q = (1/9, 1/9, 1/7)", "equivalent_wavevectors": 12, "frequency_cm-1": 24, "speed_km_per_s": 2.4, "lifetime_ps": 62, "percent_of_heat": 1.5}, {"branch": 1, "at": "q = (0, 1/9, 1/7)", "equivalent_wavevectors": 6, "frequency_cm-1": 15, "speed_km_per_s": 2.2, "lifetime_ps": 120, "percent_of_heat": 1.4}], "heat_capacity_weighted_anharmonic_linewidth_percent_of_frequency": 1.7, "cubic_forces_at_classical_thermal_displacements_percent_of_harmonic": 18, "four_phonon_percent_of_heat_carrying_phonons_scattering": 12, "tunnelling_percent_of_conductivity": 1}, "structure": {"cell": {"a": 7.883, "c": 9.884}, "sites": [["Cu", "9b", 0.1635, 0.8365, 0], ["Nb", "3a", 0, 0, 0.1702], ["Se", "9b", 0.1693, 0.8307, 0.2502], ["S", "3a", 0, 0, 0.9359]], "relaxed_in": "r²SCAN", "starting_structure": "a calculated one from the Open Quantum Materials Database"}, "ground_state": {"method": "r²SCAN", "program": "dft", "energy_above_hull_meV_per_atom": 0, "magnetic_order": "none"}, "notes_on_the_results": {"notes": ["The conductivity would be 15% higher without four-phonon scattering, and 1% lower in the relaxation-time approximation.", "Our own correction for the longest sound waves, which phono3py's mesh samples poorly, gives 9% of the conductivity.", "By the fitted force constants, the lowest optical mode at Γ is 77 cm⁻¹, moving the atoms mostly perpendicular to c, with 61% of its kinetic energy on Cu and 39% on Se; and the lowest mode of the waves that double the cell, at q = (0, 1/2, 1), is 41 cm⁻¹, with 53% of its kinetic energy on Cu and 42% on Se. A mode can be low because its atoms are heavy, so these shares needn't show which atom is held most loosely.", "A separate calculation of its harmonic spectrum, by frozen waves, found no imaginary mode at its own wavevectors."]}, "run_times": {"this_property": ["Drawing of randomly displaced supercells: 1 s on 4 vCPUs (AMD EPYC).", "r²SCAN single point, 42 runs: from 9 s (40 atoms, 2×2×2 k-mesh) to 18 s (40 atoms, 16 k-points) on 16 vCPUs (AMD EPYC), summing to 8.9 min.", "r²SCAN single point, 132 runs: from 9 s (24 atoms, 2×2×2 k-mesh) to 43 s (32 atoms, 12 k-points) on 4 vCPUs (AMD EPYC), summing to 51 min.", "r²SCAN DFPT permittivity and Born charges with their ground state (8 atoms, 108 k-points, further k-points of its own for the field's response): 15 s on 16 vCPUs (AMD EPYC).", "phono3py and FourPhonon, phonon Boltzmann transport with three-phonon scattering and randomly sampled four-phonon processes, after a fit of force constants to given forces (8 atoms, 1,701 three-phonon q-points): 2.6 min on 16 vCPUs (AMD EPYC).", "Together these used 6.5 vCPU-hours."]}}